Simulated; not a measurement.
{"property": "migration barrier of a dopant or an impurity", "host": "AlN", "host_structure": "wurtzite", "guest": "Ni", "defect": "interstitial Ni", "charge": 2, "unpaired_electrons": 2, "choice_of_charge": "A rough first look in r²SCAN tried the charges +2, +1 and 0. This one was taken as the lowest of those over part of the gap. It needn't be the stable one at a given Fermi level.", "definition": "The highest point of the lowest path that was found on which the guest can travel without end in at least one direction, counted from the defect's lowest form (a form is a relaxed local minimum), at a fixed charge and spin. As for diffusion in equilibrium, the path needn't pass through that form, though a guest that starts there has to get out of it first. The guest may take a host atom's site while that atom stays beside it (within 3.3 Å for the lowest form, unless the path has a lower one, and about 4.7 Å on the way, or 0.3 Å more in the larger cell). It leaves out the energy to form the defect, and any trapping at others.", "method": "Plane-wave PAW DFT in our DFT code, on the host's r²SCAN lattice, with the supercell fixed and all atoms free. Forms were relaxed from many starts and joined by climbing-image elastic bands, in r²SCAN at 420 eV, in 96 sites with one mean-value k-point. The search then went on from its low forms and hops in 300 sites with the Γ point. In all it took 75 relaxations and 47 bands in r²SCAN. r²SCAN's barrier is from single points on the deciding structures, at 520 eV with one mean-value k-point. HSE06's adds to each of those the change from r²SCAN to HSE06 in the 96-site cell, where both relaxed the forms and the bands. HSE06 had no search of its own. The number of unpaired electrons was held, and a path on which it changes could be lower. A charged cell has a uniform background, and no correction, which would nearly cancel in a barrier. There is no zero-point, thermal, spin–orbit or added dispersion term.", "known_errors": "Against measured barriers of interstitials, r²SCAN missed 13 in covalent semiconductors, mostly silicon, by 0.11 eV on average (at worst 0.75 too low); 5 of H, Li and He in TiO₂, SnO₂ and In₂O₃ by 0.42 eV on average (at worst 1.15 too low); and 10 loosely measured ones, most in nitrides, by 0.43 eV on average (at worst 1.15 too low). HSE06 did about as well. None was of a halogen or in HfO₂, ZrO₂ or Al₂O₃, and a measured barrier can include trapping or be along a harder direction. The search can miss a lower form or path. A second one, with other random starts and twice the effort, moved 3 of 97 barriers by over 0.1 eV. VASP, on the same structures, came within 0.02 eV of 18 r²SCAN barriers of closed-shell defects in hosts with a gap, on average, and 0.11 at worst.", "migration_barrier_eV": {"r2SCAN": 1.84, "HSE06": 1.88}, "r2SCAN_barrier_is_for_travel": "within the (0 0 1) plane", "directions": {"about": "These are r²SCAN's as relaxed, and those by extent count from form A. Directions and planes are in the conventional cell, and stand for their equivalents, which together may span more dimensions than one path does. All but the lowest had a lighter search, and so are upper bounds.", "r2SCAN_barriers_by_extent_of_travel_eV": {"within the (0 0 1) plane": 1.84, "in all three dimensions": 2.36}}, "path": {"about": "Structures and energies here are r²SCAN's as relaxed, before the final single points, and energies count from form A. A letter stands for all of a form's copies by symmetry, and a hop may be taken either way. Up to five of the lowest forms are listed, with those on the path. Other atoms than those named may lie well off their sites.", "forms": {"A": {"r2SCAN_energy_eV": 0.0, "is": "Ni between the sites. Nearest to the guest are 6 N at 2.05 to 2.24 Å, 3 Al at 2.22 Å and at least 3 Al at 2.55 Å."}, "B": {"r2SCAN_energy_eV": 0.26, "is": "Ni between the sites. Nearest to the guest are 5 N at 1.97 to 2.19 Å, 3 Al at 2.28 to 2.31 Å and 1 N at 2.43 Å."}, "C": {"r2SCAN_energy_eV": 1.66, "is": "Ni 0.8 Å from a site of Al, with a displaced Al atom 2.3 Å from it. Nearest to the guest are 1 N at 1.82 Å, 2 N at 2.03 Å and 1 N at 2.23 Å."}, "D": {"r2SCAN_energy_eV": 2.38, "is": "Ni between the sites. Nearest to the guest are 1 N at 1.72 Å, 3 N at 2.03 Å and 1 Al at 2.07 Å."}}, "hops": [{"hop": 1, "between": ["A", "A"], "largest_moves": "Ni by 3.1 Å", "r2SCAN_energies_along_it_eV": [0.0, 0.26, 0.52, 1.37, 1.84, 1.55, 0.94, 0.28, 0.23, 0.0], "is_the_highest": true, "its_moments_or_occupations_change_on_the_way": true}], "a_sequence_of_hops_that_repeats": [1], "at_the_highest_saddle": "Nearest to the guest are 2 N at 1.77 to 1.89 Å and 1 Al at 2.17 Å."}, "r2SCAN_as_relaxed_by_sites_in_the_supercell_eV": {"96": 1.72, "300": 1.84, "96, for the larger cell's form and saddle": 1.72}, "structures": {"about": "The cells are the host's r²SCAN ones. The atoms are those within 4.5 Å of the guest, in Å from it, as r²SCAN relaxed them. The saddle needn't lie beside the lowest form.", "space_group": "P6_3mc (186)", "conventional_cell_ang": [[3.107, 0.0, 0.0], [-1.553, 2.69, 0.0], [0.0, 0.0, 4.978]], "supercell_ang": [[0.0, 0.0, 14.935], [15.533, 0.0, 0.0], [-7.767, 13.452, 0.0]], "lowest_form": ["Ni 0.00 0.00 0.00", "N -1.53 -0.88 1.04", "N 1.53 -0.88 1.03", "N 0.00 1.77 1.03", "Al -1.73 -1.00 -0.96", "Al 1.73 -1.00 -0.96", "Al 0.00 2.00 -0.96", "N 0.00 -1.76 -1.38", "N -1.52 0.88 -1.38", "N 1.52 0.88 -1.38", "Al 0.00 -1.87 1.73", "Al -1.62 0.94 1.73", "Al 1.62 0.94 1.73", "Al 0.00 -3.61 -0.81", "Al -3.13 1.81 -0.81", "Al 3.13 1.81 -0.81", "N 0.00 -3.60 1.08", "N -3.12 1.80 1.08", "N 3.12 1.80 1.08", "Al 0.00 -1.80 -3.34", "Al -1.56 0.90 -3.34", "Al 1.56 0.90 -3.34", "Al -3.12 -1.80 1.66", "Al 3.13 -1.80 1.66", "Al 0.00 3.61 1.66", "N -3.21 -1.85 -1.47", "N 3.21 -1.85 -1.47", "N 0.00 3.71 -1.47", "N 0.00 -1.79 3.59", "N -1.55 0.90 3.59", "N 1.55 0.90 3.59", "N 1.57 -0.90 -3.87", "N -1.56 -0.90 -3.87", "N 0.00 1.81 -3.87"], "highest_saddle": ["Ni 0.00 0.00 0.00", "N -0.82 0.47 1.50", "N 0.75 -0.43 -1.68", "Al 0.82 -0.47 1.96", "Al -0.94 0.54 -1.95", "N 2.15 0.47 0.95", "N 0.67 -2.10 0.95", "Al 2.32 0.51 -1.00", "Al 0.71 -2.26 -1.00", "N -0.86 2.34 -1.63", "N -2.45 -0.43 -1.63", "Al -0.87 2.34 1.67", "Al -2.46 -0.42 1.67", "N 0.67 3.18 0.97", "N -2.42 -2.17 0.97", "Al 0.69 3.19 -0.94", "Al -2.42 -2.20 -0.94", "N 2.25 2.29 -1.53", "N -0.86 -3.09 -1.53", "Al 2.22 2.30 1.58", "Al -0.88 -3.08 1.58", "Al 0.80 -0.46 -3.59", "N 0.75 -0.43 3.74", "N -0.88 0.51 -3.89", "N -2.40 3.17 0.97", "N -3.95 0.49 0.97", "Al -2.41 3.18 -0.93", "Al -3.96 0.50 -0.93", "Al 3.81 -0.41 1.56", "Al 2.26 -3.09 1.56", "N 3.83 -0.41 -1.53", "N 2.27 -3.11 -1.53", "Al -0.88 0.51 4.09", "N -0.86 2.33 3.56", "N -2.45 -0.42 3.56", "Al -0.86 2.46 -3.56", "Al -2.56 -0.49 -3.56", "N 3.79 -2.19 0.96"]}, "warnings_in_any_run_including_those_set_aside": {"cutoff_below_recommended": "The cutoff of 420 eV is below the recommended 500 eV.", "changed_orbitals": "An atom's p, d or f electrons moved to other orbitals or atoms between two SCF runs.", "changed_spin": "The magnetic moment of an atom or the cell changed by 0.2 Bohr magnetons between two SCF runs.", "lost_moment": "An atom or the cell lost its initial magnetic moment.", "neb_electronic_states": "The barrier may be based on energies from two different electronic states.", "neb_end_point": "The first end point is at least 1.594 eV higher than another geometry on the same side of the energy maximum, so the barrier from this end point is underestimated.", "band_order_not_read": "Two electronic states cross at the path's highest point."}, "run_times": ["a first look at one charge, with several r²SCAN relaxations side by side, in our DFT code (97 atoms): 273 s on 16 vCPUs (AMD EPYC).", "a stretch of the search, which is many r²SCAN relaxations and elastic bands, in our DFT code, 3 runs (97 to 301 atoms): 1,605 to 5,242 s each on 16 vCPUs (AMD EPYC).", "r²SCAN single point, in our DFT code, 4 runs (97 atoms): 9 to 17 s each on 16 vCPUs (AMD EPYC).", "r²SCAN single point, at the higher cutoff and on the finer mesh, in our DFT code, 2 runs (301 atoms): 98 to 121 s each on 16 vCPUs (AMD EPYC).", "relaxations in r²SCAN and then in HSE06, in our DFT code (97 atoms): 115 s on 16 vCPUs (AMD EPYC).", "elastic bands in r²SCAN and then in HSE06, with their ends' relaxations, in our DFT code (97 atoms): 978 s on 16 vCPUs (AMD EPYC).", "HSE06 single point, in our DFT code (97 atoms): 90 s on 16 vCPUs (AMD EPYC)."]}